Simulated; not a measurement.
{"formula": "GaP", "space_group": "P6_3mc", "property": "point defect", "of": {"defect": "C on P's site"}, "method": {"name": "HSE06 supercell at one k-point, with the atoms held where r²SCAN left them after a search in PBEsol, and corrected for its size", "program": "VASP 6.6.1, with our DFT code for the band gap and the permittivities, and pydefect 0.10.1 for the correction", "known_error": "Only two deep acceptors' levels were checked, which were 0.06 and 0.13 eV deeper than measured."}, "notes": ["Charges from +1 to −1 were calculated, in a supercell of 48 atoms whose images lie 10.0 Å apart. There, at one mean-value k-point, away from Γ, VASP relaxed eight defect structures with PBEsol, and then, with r²SCAN, the best at each charge that the defect held. A relaxation stops, often at its first step in the second functional, once it is predicted to gain under 4 meV more in the first or 8 meV in the second, and that gain is counted. One that runs out of steps may have up to 50 meV left. The size correction (after Kumagai and Oba) uses a static permittivity of 10.9 to 11.6 by axis.", "Only the nearest neighbours are listed, so longer bonds may be left out.", "A shallow level's depth isn't the hybrid's own, since the model takes its mass and permittivity from the study in r²SCAN.", "The remaining notes are on the crystal's structure and ground state.", "The gap in r²SCAN is typically 20 to 30% too narrow, by our tests."], "caution": "Some of these results are doubtful; see the notes after them.", "structure": {"cell": {"a": 3.844, "c": 6.334}, "sites": [["Ga", "2b", "1/3", "2/3", 0], ["P", "2b", "1/3", "2/3", 0.3739]], "relaxed_in": "r²SCAN", "starting_structure": "a calculated one from the Open Quantum Materials Database"}, "values": {"host_band_gap_eV": 2.17, "stable_charges": [0, -1], "transition_levels": [{"charges": "0/-1", "above_valence_band_eV": 0.06, "below_conduction_band_eV": 2.11, "kind": "shallow acceptor"}]}, "measured": ["Measured on GaP (zincblende, F-43m): defect level above the valence band 0.0543 eV (for C, shallow acceptor, P site).", "Measured on GaP (F-43m): defect level above the valence band 0.054 eV (for C, acceptor).", "Measured on GaP (F-43m): defect level above the valence band 54 meV (for C, acceptor, P site, low temperature).", "Measured on GaP (zincblende, F-43m): defect level above the valence band 0.0543 eV (for C, acceptor, P site).", "Measured on GaP (F-43m): defect level above the valence band 54 meV (for C, acceptor, P site)."], "ground_state": {"method": "r²SCAN", "program": "our DFT code", "energy_above_hull_meV_per_atom": 10, "magnetic_order": "none"}, "notes_on_the_results": {"notes": ["VASP then ran HSE06 on two of the defect's structures and on the perfect cell, with the atoms held. Those are the states that were stable in r²SCAN or might become so, and the hybrid hasn't tested any other charge. The valence-band top is the perfect cell's highest level, moved by r²SCAN's step from its k-point to the true top, and the gap of 2.2 eV is HSE06's by our DFT code.", "As the Fermi level rises through the gap, the defect's charge goes from 0 to −1. (0/−1) is shallow: no deeper state of its hole was found, and a hydrogen-like model with a calculated band mass of 0.54 free-electron masses binds it by roughly 0.059 eV. No positive state was found to be stable in the gap.", "Counting from the valence-band top, the study from r²SCAN's energies, in the same gap, has (0/−1) shallow, about 0.059 eV from the valence-band top by a hydrogen-like model.", "At a charge of −1, it has 4 Ga at 2.03 Å, where P had 4 Ga at 2.36 Å.", "In HSE06 some of the charge is in a band at a charge of 0, so that state is left out.", "These further numbers aren't settled. A state at a charge of 0 isn't counted, since some of the charge is in a band. If it is counted, then by HSE06's own states, at 0 and −1, (0/−1) lies 0.01 eV above the valence-band top. The energy of so spread a hole depends on the cell. At its one k-point, the perfect crystal's highest filled level lies 0.35 eV below the valence-band top, and the hole gains up to 0.13 eV by exchange with itself.", "The remaining notes are on the crystal's structure and ground state.", "The crystal lies 10 meV per atom above another structure of this formula, a measured one (COD 9008846) in space group F-43m."]}, "run_times": {"this_property": ["Our DFT code, r²SCAN single point (4 atoms, 144 k-points): 5 s on 4 vCPUs (Intel Xeon Platinum 8375C).", "Our DFT code, HSE06 single point with band energies (4 atoms, 144 k-points, bands at 2 k-points): 13 s on 16 vCPUs (AMD EPYC).", "Our DFT code, r²SCAN single point with band energies (4 atoms, 320 k-points, bands at 4 k-points): 5 s on 4 vCPUs (AMD EPYC).", "Our DFT code, r²SCAN DFPT Γ-point phonons, permittivity and Born charges with their ground state (4 atoms, 245 k-points, 600-point k-mesh for the density and further k-points of its own for the field's response): 34 s on 4 vCPUs (AMD EPYC).", "pydefect, finite-size charge corrections, 8 runs: 2 to 3 s each on 4 vCPUs (AMD EPYC), summing to 18 s.", "Its runs, timed or not, include those on the perfect crystal, and the semilocal search for the defect's structures."]}}